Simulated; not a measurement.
{"formula": "CsLiOsCl6", "space_group": "P312", "property": "refractive index and optical absorption", "method": {"name": "r²SCAN+rVV10 by independent particles, moved to HSE06's gap, without excitons, local fields, phonons or spin–orbit coupling", "program": "dft", "known_error": "We have no test on magnets, and in our tests on 54 other crystals with direct gaps over 1.2 eV, it missed the refractive index measured below the gap by 3% on average."}, "notes": ["Spin–orbit coupling, which is left out, may change the gap and this spectrum.", "The onsets share the error of HSE06's gap. In our one test on a magnet of a 4d or 5d metal HSE06's gap was about 2 eV wider than the measured one, and in 44 magnetic insulators of 3d metals it missed by 0.7 eV on average.", "Coordinates of k are in the reciprocal axes of the conventional cell.", "The remaining notes are on the crystal's structure and ground state.", "Without a U, the gap in r²SCAN+rVV10 of a compound with moments on an open d shell can be several times too narrow.", "The magnetic orders were compared without spin–orbit coupling, which is strong on Os, and can change which is lowest.", "r²SCAN+rVV10 can choose the wrong magnetic order, or give one to a crystal that really has none."], "caution": "Some of these results are doubtful; see the notes after them.", "structure": {"cell": {"a": 6.304, "c": 7.759}, "sites": [["Cs", "1a", 0, 0, 0], ["Li", "1d", "1/3", "2/3", 0.5], ["Os", "1f", "2/3", "1/3", 0.5], ["Cl", "6l", 0.3751, 0.0212, 0.6748]], "relaxed_in": "r²SCAN+rVV10", "starting_structure": "a calculated one from the Alexandria database"}, "values": {"refractive_index_at_long_wavelengths": 1.85, "electronic_permittivity": 3.44, "refractive_index_at_589_nm": 1.74, "refractive_index_at_589_nm_by_polarisation": {"across c": 1.68, "along c": 1.86}, "birefringence_at_long_wavelengths": 0.065, "birefringence_at_589_nm": 0.177, "abbe_number": null, "onset_of_direct_absorption_at_1_per_μm_eV": 1.6, "onset_above_band_gap_eV": 0.06, "onset_of_direct_absorption_at_10_per_μm_eV": 1.62, "direct_absorption_at_589_nm_per_μm": 0, "efficiency_of_an_ideal_solar_cell_0.5_μm_thick_by_direct_absorption_percent": 11.1}, "ground_state": {"method": "r²SCAN+rVV10", "program": "dft", "energy_above_hull_meV_per_atom": 70, "magnetic_order": "ferromagnetic", "kind_of_order_is_decided_in_this_method": false}, "notes_on_the_results": {"notes": ["Every transition is moved up by 1.15 eV, which makes the least direct gap 1.60 eV, as in HSE06. The band gap in HSE06 is 1.54 eV, and without phonons nothing is absorbed between the two.", "The transition across r²SCAN+rVV10's least direct gap, at a point near k = (0.37, 0.22, 0.29), is weak: its Kane energy 2|p|²/m is 0.02 eV, as a mean over polarisations (0.03 across c and 0.00 along c). No transition at that point up to 3.0 eV higher has a mean Kane energy of 1 eV. But absorption is strong just above that gap, so the transition across the least direct gap doesn't describe the edge.", "Some polarisation reaches 1 per μm at 1.60 eV, but from 1.94 to 3.44 eV none does, and only at 3.51 eV do they all. By axis, it is first reached at 1.60 eV across c and 3.51 eV along c. In between, the strongest absorption falls back to 0.00 per μm, at 2.12 eV.", "Up to 9 eV, the mean ε₂, smoothed by 0.1 eV, has peaks of 1.8 at 1.7 eV, 3.2 at 4.3 eV, 3.2 at 6.3 eV and 4.7 at 7.9 eV.", "The mean index rises by 0.3353 from 656 to 486 nm, for an Abbe number of 2.2, which doesn't count, since the crystal absorbs at or near those wavelengths.", "Sunlight (AM1.5G) offers 27.6 mA/cm² above the band gap of 1.54 eV, of which a film 500 nm thick on a mirror, with no reflection at its front, absorbs 9.9 by direct transitions. With only the radiative loss of a perfect absorber with that gap, a film's efficiency would be 11.1%. That is as uncertain as the absorption near the edge.", "The shift exceeds the gap that it corrects, so the strength of the absorption near the edge is uncertain. Where that absorption is strong, the index is uncertain too, even at long wavelengths. In a magnet one shift for all transitions is crude, and those within an ion's own shell, which colour many such crystals, are missing. If p, d or f levels of Os form a band edge, spin–orbit coupling mixes them, which can brighten a weak or forbidden transition, though not one that parity forbids, and can shrink the spread between polarisations.", "A weaker band lies below the main absorption, and the onset at 1 per μm may be either's.", "The remaining notes are on the crystal's structure and ground state.", "The magnetic order is undecided, since the lowest states are too close to rank with confidence.", "By the formula's charges, its Os has four 5d electrons, and in an octahedron spin–orbit coupling usually leaves such an ion with no moment (J = 0). So the real crystal may well have no moments on Os, and no order of them. In our tests K₂OsBr₆ and Ba₂YIrO₆ kept their moments even with the coupling, though both are really non-magnetic (Warzanowski et al., doi:10.1103/PhysRevB.108.125120, 2023; and Hammerath et al., arXiv:1707.06027, 2017)."]}, "run_times": {"this_property": ["HSE06 single point with band energies (9 atoms, 48 k-points, bands at 4 k-points, spin-polarised): 37 s on 16 vCPUs (Intel Xeon).", "r²SCAN+rVV10 single point with independent-particle optics (9 atoms, 192 k-points, 89 bands, k·p interpolation between the k-points, spin-polarised): 29 s on 16 vCPUs (Intel Xeon).", "r²SCAN+rVV10 single point with independent-particle optics (9 atoms, 192 k-points, 1 k-point for the optics, 18 empty bands, spin-polarised): 28 s on 16 vCPUs (Intel Xeon).", "Together these used 25 vCPU-minutes."]}}